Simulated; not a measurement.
{"formula": "Zr4FePt", "space_group": "P4/mcc", "property": "relaxed structure and formation energy", "method": {"name": "r²SCAN", "program": "dft", "known_error": "On magnetic metals in our tests, it missed measured formation enthalpies by 0.08 eV per atom and volumes by 2% on average. Its competing phases and elements may have used any of our builds. Put on one zero, their energies agreed within 0.13 meV per atom in nine of ten, but about one magnetic run in fifty ended in another state."}, "notes": ["A learned potential took the relaxation's first steps, and DFT finished it. No distortion of lower symmetry was looked for, except any that an order of spins or orbitals brings, so the crystal may be unstable against one.", "The values with spin–orbit coupling rest on a further run, with no atom moved and the spins started along c. All the others leave it out.", "The hull is built from a list of measured and predicted phases of these elements, in the same method. Most of those were relaxed by a learned potential and then loosely by DFT, which in a few left the potential's cell as it was.", "In our tests the cohesive energies of 22 transition metals missed by 0.4 eV per atom on average, and a compound carries its elements' errors in proportion.", "The states at the Fermi level are averaged over about 0.1 eV.", "The formation energy is relative to ω-Zr (lower in r²SCAN than its usual form), ferromagnetic bcc Fe and fcc Pt.", "Our list of phases has no other structure of this formula, so none was compared.", "r²SCAN puts the magnetic metals Cr, Fe and Co too low in energy beside many of their compounds, so one that has been made can seem unstable, most of all where that element is among its competing phases. In our tests, the formation energies of CoSb, Co₂P, Zr₂Co, HfCo₂, FeGe, FeSi and Cr₃Si lay about 0.1 to 0.2 eV per atom above measured ones, but those of Pt's alloys with Cr or Fe (CrPt₃, FePt, FePt₃ and Fe₃Pt) lay about as far below.", "r²SCAN can give a metal moments that are too large, or that the real one lacks, and can choose the wrong order."], "caution": "Some of these results are doubtful; see the notes after them.", "structure": {"cell": {"a": 6.579, "c": 5.475}, "sites": [["Zr", "8m", 0.1597, 0.3277, 0], ["Fe", "2a", 0, 0, 0.25], ["Pt", "2c", 0.5, 0.5, 0.25]], "relaxed_in": "r²SCAN", "before_relaxation": {"source": "a calculated one from the Alexandria database", "space_group": "P4/mcc", "cell": {"a": 6.485, "c": 5.625}, "sites": [["Zr", "8m", 0.1572, 0.3174, 0], ["Fe", "2a", 0, 0, 0.25], ["Pt", "2c", 0.5, 0.5, 0.25]]}}, "values": {"formation_energy_eV_per_atom": -0.402, "energy_above_hull_meV_per_atom": 68, "cohesive_energy_eV_per_atom": 5.92, "band_gap_eV": 0.0, "states_at_fermi_level_per_eV_per_atom": 1.27, "unenhanced_sommerfeld_coefficient_mJ_per_K2_per_mol_of_atoms": 2.98, "density_g_per_cm3": 8.63, "volume_Å3_per_atom": 19.75, "magnetic_order": "ferromagnetic", "kind_of_order_is_decided_in_this_method": false, "net_moment_μB_per_formula_unit": 1.59, "formation_energy_with_spin_orbit_eV_per_atom": -0.404, "band_gap_with_spin_orbit_eV": 0.0, "states_at_fermi_level_with_spin_orbit_per_eV_per_atom": 1.23, "dimensions_of_bonding": 3, "is_polar": false, "nearest_neighbours_Å": {"Fe–Fe": 2.74, "Pt–Pt": 2.74, "Zr–Fe": 2.76}, "neighbours": {"Zr": "2 Fe at 2.76 Å, 2 Pt at 2.86 Å and 11 Zr at 3.09 to 3.55 Å", "Fe": "2 Fe at 2.74 Å and 8 Zr at 2.76 Å", "Pt": "2 Pt at 2.74 Å and 8 Zr at 2.86 Å"}, "lowest_mixture_of_other_formulas": [{"formula": "Zr3Pt", "space_group": "I-42m", "share_of_atoms": 0.667, "formation_energy_eV_per_atom": -0.63, "structure_is_from": "our own calculations"}, {"formula": "ZrFe2", "space_group": "Fd-3m", "share_of_atoms": 0.25, "formation_energy_eV_per_atom": -0.199, "structure_is_from": "the Materials Project"}, {"formula": "Zr", "share_of_atoms": 0.083}], "energy_above_that_mixture_meV_per_atom": 68}, "notes_on_the_results": {"notes": ["The relaxed crystal is itself among the listed phases, one from Alexandria.", "The magnetic order is undecided, since the lowest states are too close to rank with confidence."]}, "run_times": {"relaxation_and_ground_state": ["The learned potential PET-OMat, first guess at the structure, which DFT may not use (12 atoms): 11 s on 4 vCPUs (AMD EPYC).", "r²SCAN single point, 10 runs (12 atoms): from 11 s (180 k-points, light settings) to 38 s (160 k-points, spin-polarised, light settings) on 4 vCPUs (AMD EPYC), summing to 4.4 min.", "r²SCAN single point, 14 runs (spin-polarised): from 18 s (24 atoms, 90 k-points, light settings) to 3.0 min (48 atoms, 96 k-points) on 16 vCPUs (AMD EPYC), summing to 9.9 min.", "r²SCAN relaxation, 5 runs: from 12 s (12 atoms, 160 k-points, 7 steps) to 2.9 min (48 atoms, 40 k-points, spin-polarised, 6 steps) on 16 vCPUs (AMD EPYC), summing to 5.4 min.", "r²SCAN single point with band energies (12 atoms, 360 k-points, bands at 100 k-points, spin-polarised): 24 s on 16 vCPUs (AMD EPYC).", "r²SCAN single point with density of states (12 atoms, 108 k-points, 864-point k-mesh for the density of states, spin-polarised): 18 s on 16 vCPUs (AMD EPYC).", "r²SCAN+SOC single point with density of states (12 atoms, 108 k-points, 864-point k-mesh for the density of states): 57 s on 16 vCPUs (AMD EPYC).", "Together these used 4.8 vCPU-hours."]}}